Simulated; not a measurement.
{"material": "amorphous Al₇₅Hf₁₀Zr₁₀Si₅ oxide", "nominal_atomic_percent": {"Al": 28.57, "Hf": 3.81, "O": 61.9, "Si": 1.9, "Zr": 3.81}, "how_its_cells_were_made": "The learned potential PET-MAD-S 1.6 cooled 6 melts of about 98 atoms (starting temperature 3200 to 3500 K) at 70 to 76 K/ps, with its pressure corrected to DFT's, to 45% of their starting temperature, and then to 300 K in a few ps. VASP, in r²SCAN+rVV10 without spin, then relaxed each glass's atoms and volume at 0 K. Springs kept the hot anions from pairing. So fast a quench leaves more disorder than a real glass has, and the composition may really crystallise or unmix.", "cells": 6, "density": {"method": "The volume that VASP's r²SCAN+rVV10 gave after the learned potential's quench.", "known_error": "It was 4% from the measured density (root mean square) in 45 oxide glasses and dense films.", "g_per_cm3": 4.14}, "thermal_conductivity": {"method": "Calculated by the harmonic theory of Allen and Feldman, in r²SCAN+rVV10 without spin, by our plane-wave PAW DFT code. That relaxed each cell's atoms again at its volume, to 0.003 eV/Å, and found its force constants by perturbation theory, at 500 eV and Γ. They were interpolated to 4×4×4 wavevectors, with the long-ranged forces of the Born charges. A mode's diffusivity sums its couplings to the others by the heat flux, and we gave that sum's delta function a Gaussian's standard deviation of 1.4 to 1.5 meV, which is four spacings of the lower half of the modes. The modes have Bose–Einstein statistics, and the structure is frozen at every temperature. Anharmonicity, the long free paths of sound waves, any electrons' heat and a film's interfaces are left out.", "known_error": "It usually reads low, and it failed its check on films. For about 55 bulk oxide glasses at room temperature, it gave a median 0.8 of the measured value, and 0.65 to 1.1 for eight in ten. About a quarter of those were measured as diffusivities, which we multiplied by our own heat capacities. For 19 oxide and nitride films the median was 0.8 too, but that range was 0.5 to 1.6, and it predicted the changes between one laboratory's films no better than assuming none. In–Zn and In–Ga–Zn oxides read 0.45 to 0.75, and no oxide of Hf or Zr could be checked. Other temperatures are nearly unchecked, and the cold values can be much lower still, as Si₃N₄'s was at 100 K.", "numerical_tests": "In tests on three to fourteen oxide cells each, other k-points, a higher cutoff or HSE06 moved the value at 300 K by under 2%. Twice the atoms moved Al₂O₃'s by 2%, and SiO₂'s by −1 ± 8%. VASP's force constants, with our own sum, agreed within 3% in two cells.", "at_300_k_w_per_m_k": 1.14, "its_standard_error_over_the_cells": 0.02, "by_cell_at_300_k_w_per_m_k": {"1": 1.07, "2": 1.18, "3": 1.14, "4": 1.06, "5": 1.18, "6": 1.19}, "thermal_diffusivity_at_300_k_mm2_per_s": 0.47, "by_temperature_w_per_m_k": {"100 K": 0.441, "150 K": 0.69, "200 K": 0.884, "250 K": 1.03, "300 K": 1.14, "400 K": 1.28, "500 K": 1.36, "600 K": 1.4}}, "minimum_thermal_conductivity": {"method": "Cahill and Pohl's formula, for comparison, with the speeds of sound from Voigt's averages of VASP's r²SCAN+rVV10 elastic constants. For those a learned potential proposed how the ions follow a strain.", "known_error": "For about 75 oxides and nitrides, the value at 300 K was a median 1.0 times the measured one, and 0.7 to 1.6 for eight in ten. Such cells' Young's moduli average about a fifth under the measured ones, so the speeds are probably a tenth low.", "longitudinal_and_transverse_speeds_km_per_s": [6.9, 3.72], "at_300_k_w_per_m_k": 1.3, "at_high_temperature_w_per_m_k": 1.6}, "thermodynamics": {"method": "Our harmonic sums over the same r²SCAN+rVV10 modes of our DFT code, at constant volume.", "known_error": "They weren't checked against measurements. They leave out anharmonicity, expansion, the glass transition and the configurational entropy.", "heat_capacity_j_per_g_k": {"100 K": 0.183, "150 K": 0.311, "200 K": 0.422, "250 K": 0.513, "300 K": 0.584, "400 K": 0.681, "500 K": 0.74, "600 K": 0.777}, "vibrational_entropy_at_300_k_j_per_k_and_mole_of_atoms": 14.5, "zero_point_energy_mev_per_atom": 86.9}, "vibrations": {"method": "Our sums over the same harmonic r²SCAN+rVV10 modes and Allen–Feldman diffusivities of our DFT code, with the cells pooled. A participation ratio is 1 where all atoms share a mode's energy equally.", "known_error": "They weren't checked against measurements. In four cells of various glasses, VASP's wavenumbers agreed within about 5 cm⁻¹ (root mean square). So small a cell describes the lowest band poorly, and overstates a localised mode's participation ratio.", "columns": ["per cent of the modes", "their mean diffusivity in mm²/s", "per cent of the conductivity at 300 K", "their mean participation ratio at Γ", "per cent of the infrared intensity at Γ, by the Born charges of every cell"], "by_wavenumber_per_cm": {"0 to 100": [3.8, 0.872, 10.6, 0.16, 0.4], "100 to 200": [11.8, 0.538, 19.5, 0.34, 2.6], "200 to 300": [14.9, 0.523, 22.2, 0.47, 6.5], "300 to 400": [14.4, 0.49, 18.0, 0.47, 11.0], "400 to 500": [12.7, 0.443, 12.5, 0.43, 13.0], "500 to 600": [11.5, 0.362, 7.7, 0.39, 16.7], "600 to 700": [10.4, 0.289, 4.6, 0.35, 19.8], "700 to 800": [8.5, 0.261, 2.7, 0.26, 13.6], "800 to 900": [6.9, 0.253, 1.6, 0.2, 9.8], "900 to 1000": [3.9, 0.191, 0.6, 0.1, 4.2], "1000 to 1100": [0.9, 0.076, 0.0, 0.03, 2.1], "1100 to 1200": [0.2, 0.055, 0.0, 0.02, 0.3]}}, "dielectric_response": {"method": "Perturbation theory in r²SCAN+rVV10 by our DFT code, on a shifted 2×2×2 mesh, with the ions' part from the harmonic modes at Γ. One soft mode can dominate that part in a cell, so these are medians over every cell.", "known_error": "These weren't themselves checked against measurements. In 356 oxide cells both constants were a median 2% above those of a method in VASP, whose static constant erred by about 25% against measured oxides. That one was 1.6 to 1.8 times too high for five of nine films with much La or Zr, and only 0.4 to 0.6 of the four highest measured constants, those of Nb₂O₅, SrTa₂O₆, LaLuO₃ and a bismuth borate.", "electronic_dielectric_constant": 3.14, "static_dielectric_constant": 10.2, "mean_born_charges_e": {"Al": 2.84, "Hf": 4.57, "O": -1.97, "Si": 3.25, "Zr": 4.63}}, "run_times": ["r²SCAN+rVV10 relaxation, perturbation theory with a field and Allen–Feldman sums in our DFT code, 6 runs (97 to 100 atoms): 353 to 448 s each on 16 vCPUs (AMD EPYC)."]}